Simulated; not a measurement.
{"formula": "SrMg3Ag", "space_group": "P2_1/m", "property": "electric field gradients and quadrupole couplings", "method": {"name": "r²SCAN", "program": "dft", "known_error": "In our tests on 74 crystals, 83 quadrupole couplings of various elements lay typically 10% from the measured ones, and within 25% four times in five, though small ones can be far off."}, "notes": ["The gradients are for atoms at rest. Vzz is the tensor's principal value of largest size. A coupling is the size of eQVzz/h, for the isotope's tabulated quadrupole moment Q (Stone, IAEA, INDC(NDS)-0833, 2021). A site's number counts its element's sites in the structure's order."], "caution": "Some of these results are doubtful; see the notes after them.", "structure": {"cell": {"a": 5.944, "b": 6.168, "c": 7.717, "beta": 112.57}, "sites": [["Sr", "2e", 0.2031, 0.25, 0.136], ["Mg", "2e", 0.6621, 0.25, 0.6141], ["Mg", "4f", 0.2195, 0.0058, 0.6922], ["Ag", "2e", 0.612, 0.25, 0.9648]], "relaxed_in": "r²SCAN", "starting_structure": "a calculated one from the Alexandria database"}, "values": {"sites": {"Sr": {"Vzz_1e21_V_per_m2": -2.33, "asymmetry": 0.13, "isotope": "87Sr", "quadrupole_coupling_size_MHz": 17.2, "highest_NQR_line_MHz": 2.86}, "Mg1": {"Vzz_1e21_V_per_m2": -1.01, "asymmetry": 0.18, "Vzz_axis": "towards a neighbouring Ag", "isotope": "25Mg", "quadrupole_coupling_size_MHz": 4.85, "highest_NQR_line_MHz": 1.45}, "Mg2": {"Vzz_1e21_V_per_m2": 0.61, "asymmetry": 0.54, "Vzz_axis": "at 66° to its shortest bond (to Ag)", "isotope": "25Mg", "quadrupole_coupling_size_MHz": 2.95, "highest_NQR_line_MHz": 0.841}, "Ag": {"Vzz_1e21_V_per_m2": 7.47, "asymmetry": 0.78}}}, "ground_state": {"method": "r²SCAN", "program": "dft", "energy_above_hull_meV_per_atom": 50, "magnetic_order": "none"}, "notes_on_the_results": {"notes": ["At Sr and Ag, a coarser mesh of k-points may change the gradient by up to a quarter, or by 0.04 × 10²¹ V/m² where it is small."]}, "run_times": {"this_property": ["r²SCAN single point with electric field gradients, 2 runs (10 atoms): 20 s (756 k-points) and 39 s (1,512 k-points) on 16 vCPUs (AMD EPYC)."]}}